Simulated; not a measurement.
{"formula": "Lu3AlO6", "space_group": "Cmc2_1", "property": "point defect", "of": {"defect": "Zr on Lu's site", "site": ["Lu", "4a", 0, 0.1023, 0]}, "method": {"name": "r²SCAN supercell at one k-point, searched from several starting structures in PBEsol, corrected for its size, and set against HSE06's band edges", "program": "VASP 6.6.1, with our DFT code for the band edges and the permittivity, and pydefect 0.10.1 for the correction"}, "notes": ["Where Zr has a partly filled d or f shell, its levels are less sure, since r²SCAN misplaces such a shell.", "The remaining notes are on the crystal's structure and ground state.", "The gap in r²SCAN is typically 20 to 30% too narrow, by our tests."], "caution": "Some of these results are doubtful; see the notes after them.", "values": {"host_band_gap_eV": 5.79, "stable_charges": [1, 0], "further_charges_may_be_stable": true, "transition_levels": [{"charges": "+1/0", "above_valence_band_eV": null, "below_conduction_band_eV": null}], "formation_energy_with_fermi_level_at_valence_band_top_eV": {"+1": -3.92, "0": null, "-1": 7.01, "-2": 12.94}, "formation_energy_with_fermi_level_in_mid_gap_eV": -1.02, "growth_for_these_energies": {"favours_the_defect": "most", "chemical_potentials_from_elements_at_0_K_eV": {"Zr": -0.79, "Lu": -1.73}, "in_equilibrium_with": ["the phases into which the crystal would decompose, in its place", "solid Lu₂O₃ from the Materials Project", "solid Lu₃Al₅O₁₂ from the Materials Project", "solid ZrAl₂ from the Materials Project", "solid Lu₄Zr₃O₁₂ from the Materials Project"]}, "unpaired_electrons": {"+1": 0, "0": 1}}, "structure": {"cell": {"a": 8.642, "b": 10.806, "c": 5.269}, "sites": [["Lu", "4a", 0, 0.1023, 0], ["Lu", "8b", 0.192, 0.3947, 0.0486], ["Al", "4a", 0, 0.3049, 0.5818], ["O", "4a", 0, 0.2852, 0.2499], ["O", "4a", 0, 0.4572, 0.7091], ["O", "8b", 0.1553, 0.2367, 0.7508], ["O", "8b", 0.1609, 0.0178, 0.2749]], "relaxed_in": "r²SCAN", "starting_structure": "a calculated one from the Materials Project"}, "ground_state": {"method": "r²SCAN", "program": "our DFT code", "energy_above_hull_meV_per_atom": 30, "magnetic_order": "none"}, "notes_on_the_results": {"notes": ["Charges from +1 to −3 were calculated, in a supercell of 80 atoms whose images lie 10.1 Å apart. There, at one mean-value k-point, away from Γ, VASP relaxed 23 defect structures with PBEsol, and then, with r²SCAN, the best at each charge that the defect held. A relaxation stops, often at its first step in the second functional, once it is predicted to gain under 4 meV more in the first or 8 meV in the second, and that gain is counted. One that runs out of steps may have up to 50 meV left. The size correction (after Kumagai and Oba) uses a static permittivity of 12.8 to 13.6 by axis. Of two sites it is on the one that is lowest at a charge of +1, by 0.17 eV in PBEsol. Its other charges were started only there, and on another site its levels may differ.", "Aligned by the mean electrostatic potential, HSE06's valence-band top lies 0.89 eV below r²SCAN's, and its conduction-band bottom 0.22 eV above r²SCAN's, whose gap is 4.67 eV with the supercell's settings. Unless it is said below, a deep level stays put while those edges move, so its depth changes by that edge's shift.", "It isn't known whether the defect can turn negative.", "At a charge of +1, it has 7 O at 2.11 to 2.34 Å, where Lu had 7 O at 2.21 to 2.37 Å. At a charge of 0 the defect has the localised electron. 78% of its orbital is on one Zr. The Zr's 7 bonds to O, of 2.11 to 2.34 Å, lengthen by between 0.05 and 0.09 Å.", "These energies put the crystal 30 meV per atom above its competing phases of other formulas, which is within the functional's error, so it is taken as level with them, which narrows the chemical potentials' range or fixes them.", "The following capture's numbers are only for information, and aren't settled, since the energy of one of its two charges isn't. At a charge of 0 the defect can capture a hole from the valence-band top, which frees 4.63 eV. The atoms then move, by 1.5 amu^½ Å in mass-weighted distance, and give 0.96 eV to phonons, so the emission peaks at 3.67 eV. Of that relaxation, 0.37 eV is the correction for the cell's size, mostly for the ions' polarisation beyond it. The motion and its forces are only those within the cell. By the forces that set off that motion, the phonons' mean energy is 69 meV, and so the Huang–Rhys factor is 14. That makes the band 0.61 eV wide at half its height in the cold, and 0.65 eV at 300 K. The two states' parabolas cross 3.5 eV up, which is the classical barrier to capture without light. Any error in HSE06's gap passes into these energies.", "At a charge of 0 the electron settles deeply on Zr, whose empty d levels r²SCAN may put far too low, so that charge's energy and levels aren't settled.", "These numbers aren't settled, and are only for information. With the Fermi level at the valence-band top, the formation energy came out at 0.71 eV at a charge of 0. A localised carrier's energy is from an orbital of the distorted cell without it, and moves with its band edge from r²SCAN to HSE06. Counted from the valence-band top, the runs put the level (+1/0) at 4.63 eV.", "With the Fermi level at the valence-band top, the formation energy is 19.15 eV at a charge of −3. By these runs that charge is never stable, and in a larger cell the defect may not keep it.", "O₂ is taken as no richer than at 1000 K and 1 bar, and all else is at 0 K. With the Fermi level less than 3.92 eV above the valence-band top its energy is below zero, so it would form until it had pushed the Fermi level back.", "Only the nearest neighbours are listed, so longer bonds may be left out. HSE06 often makes so wide a gap too narrow, by a few tenths of an eV or, in the widest, by over 2 eV, so levels may lie further from one edge or both than is given, and one just inside the true gap may be missed. The edges' error also passes into the formation energies of charged states, and of those with a shallow or localised carrier."], "on_the_method": {"known_error": "Twenty donors' levels were 0.15 eV from measured ones on average, but the seven deeper than 0.1 eV were 0.4 off and the worst 1.4; formation energies were 0.5 eV off for Schottky and Frenkel pairs, nearly all in halides, and a like calculation of neutral oxygen vacancies was 0.8 eV off."}}, "run_times": {"this_property": ["Our DFT code, r²SCAN single point (20 atoms, 48 k-points): 12 s on 4 vCPUs (AMD EPYC).", "Our DFT code, HSE06 single point with band energies (20 atoms, 36 k-points, bands at 1 k-point): 77 s on 16 vCPUs (AMD EPYC).", "Our DFT code, r²SCAN single point with band energies (20 atoms, 90 k-points, bands at 4 k-points): 28 s on 4 vCPUs (AMD EPYC).", "Our DFT code, r²SCAN DFPT Γ-point phonons, permittivity and Born charges with their ground state (20 atoms, 48 k-points, further k-points of its own for the field's response): 64 s on 16 vCPUs (AMD EPYC).", "pydefect, finite-size charge corrections, 32 runs: 2 to 4 s each on 4 vCPUs (AMD EPYC), summing to 92 s.", "Its runs, timed or not, include those on the perfect crystal, and any on an element, but not those behind its hull of competing phases."]}}